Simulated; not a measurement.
{"formula": "In2O3", "space_group": "Pbca", "property": "surface energy and band edges", "of": {"face": "(0 1 1)", "termination": "half a plane of O, with In (out of In2O) at 0.14 Å, InO (out of In2O) at 0.92 Å, half a plane of O at 1.11 Å and In at 1.25 Å beneath it as cut"}, "method": {"name": "r²SCAN on a slab, with HSE06 for the band edges that are marked so", "program": "dft", "known_error": "In our tests on ten faces, ionisation energies were on average 0.4 eV off in HSE06 and 0.8 in r²SCAN, and up to 1.1 and 1.7 too low (MgO), and seven faces' affinities 0.3 and 0.4 eV off on average, and up to 0.9 and 1.2; the surface energy is untested."}, "notes": ["The band edges are the crystal's own, and leave out the face's states in the gap.", "The cut isn't flat, but goes round some atoms.", "The cut breaks 21.4 In–O (2.16 to 2.28 Å) bonds per nm², for the two new faces together.", "The slab is bare and stoichiometric. A learned potential (PET-OMat) chose its cut and starting positions, from which r²SCAN relaxed it, with its middle held. A reconstruction may have been missed.", "The remaining notes are on the crystal's structure and ground state.", "A real form can lie above another if it is made at high pressure or temperature. DFT can also misrank two forms, as r²SCAN puts rutile above anatase, and hcp Co above bcc.", "The gap of an oxide of Zn, Cd, In or tetravalent Sn in r²SCAN is often half the real one."], "caution": "Some of these results are doubtful; see the notes after them.", "structure": {"cell": {"a": 5.515, "b": 5.701, "c": 15.948}, "sites": [["In", "8c", 0.0001, 0.2026, 0.0707], ["In", "8c", 0.0025, 0.2432, 0.8182], ["O", "8c", 0.141, 0.1218, 0.2018], ["O", "8c", 0.1468, 0.6588, 0.5523], ["O", "8c", 0.2058, 0.5246, 0.8753]], "relaxed_in": "r²SCAN", "starting_structure": "a calculated one from the Materials Project", "slab": {"atoms": 120, "thickness_A": 16.1, "surface_cell": {"a": 5.51, "b": 16.94, "gamma": 90.0}}}, "values": {"surface_energy_J_per_m2": 1.44, "ionisation_energy_eV": 6.66, "electron_affinity_eV": 4.96, "ionisation_energy_hse06_eV": 7.31, "electron_affinity_hse06_eV": 4.7, "gap_at_face_eV": 1.34, "filled_surface_states_above_valence_top_eV": 0.36, "tensile_surface_stress_averaged_over_directions_N_per_m": -0.3, "outer_atoms_move_out_from_slab_middle_A": {"O": 0.0}}, "measured": ["Measured on In2O3 (Ia-3): electron affinity 4.5 eV.", "Measured on In2O3 (Ia-3): electron affinity 4.45 eV.", "Measured on In2O3 (Ia-3): ionisation energy 8.15 eV."], "ground_state": {"method": "r²SCAN", "program": "dft", "energy_above_hull_meV_per_atom": 32, "magnetic_order": "none"}, "notes_on_the_results": {"notes": ["Relaxing forms new In–O bonds of 2.24 Å in place of severed ones.", "The surface stress isn't converged with thickness: a thinner slab gives -0.7 N/m.", "The remaining notes are on the crystal's structure and ground state.", "The crystal lies 32 meV per atom above another structure of this formula, a measured one (COD 2310009) in space group Ia-3."]}, "run_times": {"this_property": ["The learned potential PET-OMat, first guess at the structure, which DFT may not use (40 atoms): 8 s on 4 vCPUs (AMD EPYC).", "The learned potential PET-OMat, screening and relaxations of candidate slabs, 4 runs: from 2.0 min (at most 128 atoms, 1 face) to 6.8 min (at most 128 atoms, 12 faces) on 16 vCPUs (AMD EPYC), summing to 17 min.", "r²SCAN relaxation in a fixed cell, 8 runs (cell with vacuum): from 7 s (40 atoms, 9 k-points, 4 steps) to 2.3 min (120 atoms, 8 k-points, 5 steps) on 16 vCPUs, summing to 5.4 min.", "r²SCAN single point, 5 runs (40 atoms): from 27 s (9 k-points, cell with vacuum) to 69 s (16 k-points, cell with vacuum) on 4 vCPUs (Intel Xeon), summing to 3.8 min.", "r²SCAN single point, 10 runs: from 7 s (40 atoms, 16 k-points, cell with vacuum) to 81 s (120 atoms, 12 k-points, cell with vacuum) on 16 vCPUs, summing to 5.0 min.", "r²SCAN single point with band energies, 4 runs (cell with vacuum): from 45 s (80 atoms, 16 k-points, bands at 28 k-points) to 4.2 min (120 atoms, 8 k-points, bands at 22 k-points) on 16 vCPUs, summing to 9.0 min.", "r²SCAN single point with band energies (40 atoms, 18 k-points, bands at 1 k-point): 24 s on 4 vCPUs (Intel Xeon).", "HSE06 single point with band energies (40 atoms, 18 k-points, bands at 3 k-points): 29 s on 16 vCPUs (AMD EPYC).", "HSE06 single point, 4 runs (cell with vacuum): from 20 s (40 atoms, 9 k-points) to 3.9 min (80 atoms, 6 k-points) on 16 vCPUs, summing to 6.1 min.", "Together these used 12 vCPU-hours.", "These runs were for 4 cuts of its faces together."]}}